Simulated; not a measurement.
{"formula": "AuNp(PO4)2", "space_group": "P-1", "property": "band gap", "method": {"name": "HSE06, without phonons or spin–orbit coupling", "program": "dft", "known_error": "We have no test on such magnets, and in our tests on four magnetic dioxides of actinides HSE06 missed the measured gap by 0.3 eV on average."}, "notes": ["The least direct gap is taken within one spin.", "HSE06 with spin–orbit coupling isn't set up here for magnets.", "Spin–orbit coupling, which is left out, splits a partly filled f shell, and may change this gap markedly.", "Coordinates of k are in the reciprocal axes of the conventional cell.", "The remaining notes are on the crystal's structure and ground state.", "A partly filled 5f shell has several states in r²SCAN, and a calculation can end in one that is up to 0.1 eV per atom above the lowest, with another gap and another ranking of the magnetic orders. An order of the 5f electrons can distort a crystal far more here than it really does: in our tests it strained a cubic one by 3.5%.", "The ground state's moments on neptunium are the spins alone, without the orbital moments that spin–orbit coupling brings. The real moments on neptunium, and their order, may be quite different, or they may vanish.", "r²SCAN puts the filled 5f levels of neptunium too high and the empty ones too low, so the real gap may be much wider than r²SCAN's, as it was by 1.5 to 2 eV in our tests of three dioxides.", "The ground state's two gaps alone don't show whether spin–orbit coupling has inverted the bands.", "r²SCAN can choose the wrong magnetic order, or give one to a crystal that really has none."], "caution": "The crystal's structure or ground state is in some doubt; see the notes after the results.", "structure": {"cell": {"a": 5.297, "b": 5.488, "c": 8.416, "alpha": 76.34, "beta": 77.21, "gamma": 62.29}, "sites": [["Au", "1a", 0, 0, 0], ["Np", "1b", 0, 0, 0.5], ["P", "2i", 0.3005, 0.2972, 0.7088], ["O", "2i", 0.1809, 0.205, 0.593], ["O", "2i", 0.1806, 0.2557, 0.8873], ["O", "2i", 0.2317, 0.6075, 0.6494], ["O", "2i", 0.367, 0.8717, 0.3158]], "relaxed_in": "r²SCAN", "starting_structure": "a calculated one from the Alexandria database"}, "values": {"band_gap_eV": 1.37, "gap_type": "indirect", "valence_top_at": "zone-boundary point k = (0.5, 0, 0.5)", "conduction_bottom_at": "zone-boundary point k = (0, 0.5, 0)", "least_direct_gap_eV": 1.41, "least_direct_gap_at": "zone-boundary point k = (0, 0.5, 0.5)", "band_gap_with_spin_orbit_eV": null}, "ground_state": {"method": "r²SCAN", "program": "dft", "energy_above_hull_meV_per_atom": 84, "band_gap_eV": 0.6, "band_gap_with_spin_orbit_eV": 0.37, "magnetic_order": "ferromagnetic", "kind_of_order_is_decided_in_this_method": false}, "notes_on_the_results": {"notes": ["Both edges belong to the majority spin.", "The remaining notes are on the crystal's structure and ground state.", "The crystal's relaxation began in space group C2/m with 12 atoms in the primitive cell, and didn't keep that symmetry.", "The magnetic order is undecided, since an order that lay near or below parallel spins in rougher runs has no final run on this structure."]}, "run_times": {"this_property": ["HSE06 single point with band energies, 2 runs (12 atoms, 40 k-points, bands at 5 k-points, spin-polarised): 6.7 to 7.0 min each on 16 vCPUs (Intel Xeon).", "PBEsol+U single point, 2 runs (12 atoms, 18 k-points, spin-polarised): 34 s to 1.8 min each on 4 vCPUs (Intel Xeon).", "PBEsol+U search for the lowest filling of the orbitals (12 atoms, 18 k-points, spin-polarised, light settings): 2.4 min on 4 vCPUs (Intel Xeon).", "Together these used 4.0 vCPU-hours."]}}